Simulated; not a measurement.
{"formula": "C12H10Br2Se2", "space_group": "P2_1", "property": "band gap", "method": {"name": "HSE06, without phonons or spin–orbit coupling, but for the values that name the coupling", "program": "dft", "known_error": ""}, "notes": ["HSE06's band edges were sought on its k-mesh, at points where the ground state's bands lie at or near their edges, and where its own levels pointed to a narrower gap. So a place that symmetry doesn't fix is usually taken from those bands, and is only rough.", "Coordinates of k are in the reciprocal axes of the conventional cell."], "values": {"band_gap_eV": 2.4, "gap_type": "indirect, but nearly direct", "valence_top_at": "near k = (0.37, 0.14, −0.2)", "conduction_bottom_at": "zone-boundary point k = (0.5, 0, 0)", "least_direct_gap_eV": 2.43, "least_direct_gap_at": "zone-boundary point k = (0.5, 0, 0)", "band_gap_with_spin_orbit_eV": 2.39}, "structure": {"cell": {"a": 6.015, "b": 7.017, "c": 15.479, "beta": 91.19}, "sites": [["C", "2a", 0.0089, -0.0019, 0.4336], ["C", "2a", 0.0688, 0, 0.5208], ["C", "2a", 0.0892, 0.2782, 0.0074], ["C", "2a", 0.0926, 0.2674, 0.9177], ["C", "2a", 0.1611, 0.0611, 0.3735], ["C", "2a", 0.2593, 0.3717, 0.0525], ["C", "2a", 0.2785, 0.0642, 0.5467], ["C", "2a", 0.2645, 0.3555, 0.8737], ["C", "2a", 0.3693, 0.1316, 0.3988], ["C", "2a", 0.427, 0.1322, 0.4863], ["C", "2a", 0.4311, 0.4579, 0.0081], ["C", "2a", 0.4328, 0.4525, 0.9184], ["H", "2a", 0.0369, 0.6909, 0.1174], ["H", "2a", 0.0464, 0.712, 0.9584], ["H", "2a", 0.0478, 0.4506, 0.4316], ["H", "2a", 0.1542, 0.4477, 0.5865], ["H", "2a", 0.2581, 0.3794, 0.1224], ["H", "2a", 0.3266, 0.0613, 0.6145], ["H", "2a", 0.4113, 0.6853, 0.4927], ["H", "2a", 0.4356, 0.0221, 0.1163], ["H", "2a", 0.4843, 0.1832, 0.351], ["H", "2a", 0.4367, 0.0311, 0.9567], ["Se", "2a", 0.094, 0.0469, 0.252], ["Se", "2a", 0.2702, 0.3417, 0.7493], ["Br", "2a", 0.1151, 0.8429, 0.7588], ["Br", "2a", 0.3437, 0.6764, 0.2565]], "relaxed_in": "r²SCAN+rVV10", "starting_structure": "a measured one from the Crystallography Open Database"}, "ground_state": {"method": "r²SCAN+rVV10", "program": "dft", "energy_above_hull_meV_per_atom": 154, "band_gap_eV": 1.67, "magnetic_order": "none"}, "notes_on_the_results": {"notes": ["At their nearest, the two edges' k-points lie 0.21 Å⁻¹ apart.", "The gap with spin–orbit coupling is HSE06's, less the 0.01 eV that the coupling takes from the gap in r²SCAN on this structure."]}, "run_times": {"this_property": ["HSE06 single point with band energies (52 atoms, 18 k-points, bands at 7 k-points): 2.4 min on 32 vCPUs (Intel Xeon).", "r²SCAN single point, 2 runs (52 atoms): 14 s (18 k-points) and 25 s (60 k-points) on 16 vCPUs (Intel Xeon).", "r²SCAN single point with band energies, 3 runs (52 atoms, 18 k-points): from 20 s (bands at 15 k-points) to 59 s (bands at 43 k-points) on 16 vCPUs (Intel Xeon), summing to 2.1 min.", "r²SCAN+SOC single point with band energies (52 atoms, 18 k-points, with a search for the band edges over many further k-points): 4.0 min on 16 vCPUs (Intel Xeon).", "Together these used 3.1 vCPU-hours.", "Of these, the runs added for a study of the band edges with spin–orbit coupling (methods run: r²SCAN, r²SCAN+SOC) used 1.8 vCPU-hours.", "A calculation may also rest on runs that weren't added for it."]}}